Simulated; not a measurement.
{"reaction": "[Fe(CN)₃(H₂O)₃]⁻ + CN⁻ ⇌ [Fe(CN)₄(H₂O)₂]²⁻ + H₂O", "what": "Binding of CN⁻, to give Fe(II) with 4 × cyanide, at a net charge of −2", "ligand": {"name": "cyanide", "as_a_neutral_molecule": "HCN", "SMILES_without_its_movable_protons,_and_with_its_donors_numbered": "[C-:1]#[N:2]"}, "about": "An equilibrium in water at 25 °C and infinite dilution, of the sort that decides what wet etches, cleans and polishes dissolve and keep in solution. A complex here has one central atom, and is given in its lowest form found, with whatever number of bound waters that has. Ions and ligands are crossed to fill series, so many of these species would really precipitate, polymerise or react further, or form too slowly to be seen, and none of that is considered.", "series": ["Binding of CN⁻, to give M(II) with 4 × cyanide, at a net charge of −2", "Binding of L, with a charge of −1, to give Fe(II) with 4 × L, at a net charge of −2", "Binding of CN⁻, to give Fe(II) with n × cyanide, at a net charge of +2 − n"], "method": {"solvent": "There are two models of the water, both inside a continuum. The fuller one gives each solute 12 explicit outer waters, beyond any that are bound to its centre. The other has no outer waters. The continuum has no hydrogen bonds, and hydrates small or highly charged ions too weakly, so without outer waters a reaction that neutralises charge is often too favourable by many powers of ten.", "structures": "The learned potential OrbMol-v2, with a cheap continuum and corrections from DFT, searched the number of bound waters, the donors, the protons' places, the shape and the conformation. The lowest forms were then relaxed in B3LYP-D4 by PySCF, in C-PCM water with SMD's radii, with def2-SVP on H to F, def2-TZVP on heavier atoms (less the main groups' f functions), and diffuse functions on N, chalcogens and halogens. They were ranked by their free energy in ωB97M-V, the main method, less 8 kJ/mol for each bound water, which is our estimate of its gain from outer waters. The lowest was given outer waters, as were any close second and any likely form with one or two more bound waters, which may last only among outer ones. The lowest of those was then taken, by that method and the potential's vibrations, or by DFT's own where those were in doubt. It's used in every method. The model with no outer waters uses the form from which that cluster was begun, which needn't be its own lowest. Except under its clusters, a species is described below as it is with no outer waters.", "outer_waters": "The learned potential searched about 250 arrangements of the outer waters on that form, and B3LYP-D4 relaxed the whole of the likeliest cluster in which the solute keeps its protons and ligands. Its vibrations are from one-sided differences of DFT's forces, less the potential's estimate of their anharmonic error. A solute X has the chemical potential of X(H₂O)₁₂, less that of (H₂O)₁₂ at a twelfth of the liquid's concentration. One minimum so stands for the liquid's many arrangements. Bound waters may come off as it relaxes, which leaves more than 12 outer ones, and those further ones are subtracted at water's own chemical potential. The solute's conformation isn't searched again among the waters, so it may keep an inner hydrogen bond that they would really open. A free ligand, or an ion with only water's ligands, usually has the mean of two or three independent searches. Any CCSD(T) value with outer waters is ωB97M-V's, plus what CCSD(T) changes in the reaction without them, in which each proton is for this counted as H₃O⁺ less H₂O. There is none if a species has another form among the waters.", "free_energies": "All methods share the terms for nuclear motion: a rigid rotor with B3LYP-D4's unscaled harmonic vibrations, from differences of its forces, with Grimme's free-rotor entropy for modes under about 100 cm⁻¹. Small imaginary wavenumbers, which waters' nearly free turns often give, count as real. The terms include the spin's multiplicity and the symmetry number, which for a complex and its clusters is that of its donors on the nearest ideal polyhedron, halved if it's chiral and its ligand isn't. A linear complex has the whole molecule's, if that is larger. Other forms, conformers and orbital degeneracy aren't counted. Solutes are at 1 mol/L, and water is the pure liquid.", "stand_ins": "So it searched again, with a closed-shell element standing in for the centre, for the forms and outer waters of [Fe(CN)₃(H₂O)₃]⁻, and for the forms and outer waters of [Fe(CN)₄(H₂O)₂]²⁻. DFT relaxed both results with the real element, and the second was taken if it was clearly lower or a new form.", "energies": "Final energies are single points by PySCF, in the def2-TZVPD basis with density fitting, in SMD's continuum of water at 25 °C, with SMD18's radii for Br and I and at least 2 Å for each metal. Elements past Kr have def2's scalar-relativistic core potentials, and there is no other relativity, no spin–orbit coupling and no counterpoise correction. The second continuum is C-PCM, with 1.2 times the van der Waals radii (1.32 Å for H, and at least 2.4 Å for metals) and no surface tensions. The values in a vacuum are on the same structures. There most ions with two or more negative charges don't bind their last electrons, which only the basis holds in. Open shells are unrestricted. Several fillings of the centre's open shell were tried where its levels lie close. ", "water": "With outer waters, a water molecule's chemical potential is the step from (H₂O)₁₂ to (H₂O)₁₃, by the means of about 16 searches of each. Without them, it's that of one molecule in the continuum, at 55.34 mol/L.", "properties": "Charges, spins and Wiberg's bond orders are of ωB97M-V's orbitals in SMD, in intrinsic atomic orbitals that are built on the free atoms' Hartree–Fock orbitals. The frontier levels are that calculation's too, where the lowest empty one is often a diffuse state, and the dipole is about the centre of mass.", "tests": "Of 464 species that were searched again with twice the starts, 13 came out over 14 kJ/mol lower with outer waters, which is 2.5 powers of ten in a constant, and 13 as much higher. The largest fall was 25 kJ/mol. Of 925 searches of outer waters on ions that had several, 1 ended over 25 kJ/mol above their middle one, or the lower of two. Such a stray is left out, but wouldn't be noticed in a complex with a ligand, which nearly always has only one. In 189 reactions with no outer waters, ωB97M-V/def2-QZVPPD was 2.9 kJ/mol from the main method on average (4.2% of their free energies' mean size). In 189 reactions with no outer waters, ωB97M-V by Psi4 was 0.9 kJ/mol from the main method on average (1.3% of their free energies' mean size).", "runs": "The runs below include those on rival forms, whose warnings needn't apply to the forms that are used."}, "results": [{"model": "with 12 outer waters", "equation": "[Fe(CN)₃(H₂O)₃]⁻ + CN⁻ ⇌ [Fe(CN)₄(H₂O)₂]²⁻ + H₂O", "known_error": "Against 553 binding constants that were measured, or follow from measured constants, ωB97M-V's values with 12 outer waters were 2.5 powers of ten off on average (50% of their mean size), with a mean error of +1.8. The other methods' average misses were: PBE0-D3(BJ) 3.3, r²SCAN-D4 2.9, CCSD(T) 2.5 (on 131). Between like-charged cases that differ only in the ion or the ligand, the 2741 changes were off by 67% of their measured mean size, and 92% of the 1754 of a power of ten or more had the right sign. Within one oxidation state, the 2708 changes were off by 67% of their measured mean size, and 92% of the 1736 of a power of ten or more had the right sign. The check of ωB97M-V, whose marks were 2 powers of ten, 50% and 85%, was missed. For the 270 with a ligand that we class, like this one, as binding by one donor, the mean error was +0.3, with a standard deviation of 1.9. For the 12 with this case's charges, the mean error was −0.8, with a standard deviation of 2.0. For the 8 with this ion, the mean error was +4.6, with a standard deviation of 3.8. For the 3 with this ligand, the mean error was +0.3.", "scatter": "Independent searches of one solute's outer waters scatter by about 6 kJ/mol, which here is a standard deviation of about 1.5 in the value.", "log₁₀ K of binding": {"ωB97M-V": 5.3, "PBE0-D3(BJ)": 5.4, "r²SCAN-D4": 21.7}, "agreement": "The 3 methods agree in sign, and span 16.4, or 309% of ωB97M-V's value. They share the structures and the model of the water, whose errors aren't in that spread."}, {"model": "with no outer waters", "equation": "[Fe(CN)₃(H₂O)₃]⁻ + CN⁻ ⇌ [Fe(CN)₄(H₂O)₂]²⁻ + H₂O", "known_error": "Against 553 binding constants that were measured, or follow from measured constants, ωB97M-V's values with no outer waters were 9.3 powers of ten off on average (185% of their mean size), with a mean error of +9.3. The other methods' average misses were: PBE0-D3(BJ) 10.0, r²SCAN-D4 10.1, LC-ωPBE-D3(BJ) 10.4, CCSD(T) 9.1 (on 188). Between like-charged cases that differ only in the ion or the ligand, the 2741 changes were off by 121% of their measured mean size, and 93% of the 1754 of a power of ten or more had the right sign. Within one oxidation state, the 2708 changes were off by 120% of their measured mean size, and 93% of the 1736 of a power of ten or more had the right sign. The check of ωB97M-V, whose marks were 2 powers of ten, 50% and 85%, was missed. For the 270 with a ligand that we class, like this one, as binding by one donor, the mean error was +6.9, with a standard deviation of 5.1. For the 12 with this case's charges, the mean error was +3.5, with a standard deviation of 5.4. For the 8 with this ion, the mean error was +8.9, with a standard deviation of 8.7. For the 3 with this ligand, the mean error was +0.2.", "log₁₀ K of binding": {"ωB97M-V": 6.4, "PBE0-D3(BJ)": 6.7, "r²SCAN-D4": 21.7, "LC-ωPBE-D3(BJ)": 12.3}, "agreement": "The 4 methods agree in sign, and span 15.3, or 239% of ωB97M-V's value. They share the structures and the model of the water, whose errors aren't in that spread.", "in_another_continuum": {"ωB97M-V in C-PCM": 3.0}}], "free_energy's_parts_kJ_per_mol": {"ωB97M-V energy in a vacuum": 169.8, "ωB97M-V SMD solvation": -249.3, "B3LYP-D4 nuclear motion, with spin and symmetry": 43.2, "total with no outer waters": -36.4, "ωB97M-V change to the model with outer waters": 6.3, "total with 12 outer waters": -30.1}, "species": [{"species": "[Fe(CN)₃(H₂O)₃]⁻", "spin": "quintet", "spins_tried": ["quintet", "singlet"], "ωB97M-V_⟨S²⟩": 6.011, "coordination_number": 6, "shape": "octahedral", "opposite_each_other": ["C of CN and C of CN", "C of CN and H₂O", "H₂O and H₂O"], "bonds_to_the_centre": [{"donor": "C of CN", "B3LYP-D4_lengths_Å": [2.16, 2.161, 2.179], "ωB97M-V_bond_orders": [0.3, 0.3, 0.3]}, {"donor": "H₂O", "B3LYP-D4_lengths_Å": [2.259, 2.267, 2.339], "ωB97M-V_bond_orders": [0.11, 0.11, 0.1]}], "ωB97M-V_charges_e": {"Fe": 1.3, "CN, on average": -0.84, "H₂O, on average": 0.07}, "ωB97M-V_spin_on_the_centre": 3.75, "most_positive_proton": {"on": "O", "ωB97M-V_charge_e": 0.427, "B3LYP-D4_bond_length_Å": 0.971}, "ωB97M-V_levels_eV": {"highest filled": -8.429, "lowest empty": 0.798}, "ωB97M-V_dipole_D": 15.17, "ωB97M-V_SMD_solvation_energy_kJ_per_mol": -316.4, "B3LYP-D4_zero_point_energy_kJ_per_mol": 244.1, "symmetry_number": 2, "searched": {"relaxations by the learned potential": 2640, "constitutions ranked by DFT": 245, "forms that DFT began to relax": 51}, "other_forms": [{"form": "[Fe(CN)₃(H₂O)₂]⁻", "spin": "quintet", "shape": "trigonal bipyramidal", "donors": {"C of CN": 3, "H₂O": 2}, "free_energy_above_it_with_no_outer_waters_kJ_per_mol": {"ωB97M-V": -5.7, "PBE0-D3(BJ)": -14.1, "r²SCAN-D4": -14.4, "LC-ωPBE-D3(BJ)": -15.1}}, {"form": "[Fe(CN)₃(H₂O)₃]⁻", "spin": "singlet", "shape": "octahedral", "donors": {"C of CN": 3, "H₂O": 3}, "free_energy_above_it_with_no_outer_waters_kJ_per_mol": {"ωB97M-V": 19.5, "PBE0-D3(BJ)": 33.2, "r²SCAN-D4": -47.9, "LC-ωPBE-D3(BJ)": 3.1}}], "forms_compared_with_outer_waters": {"about": "Each is from its own search, and as DFT left it. Their free energies are by ωB97M-V and the learned potential's vibrations, and are unsure by about 10 kJ/mol. ", "forms": [{"form": "[Fe(CN)₃(H₂O)₃]⁻", "spin": "quintet", "shape": "octahedral", "donors": {"C of CN": 3, "H₂O": 3}, "free_energy_kJ_per_mol": 0}, {"form": "[Fe(CN)₃(H₂O)₂]⁻", "spin": "quintet", "shape": "trigonal bipyramidal", "donors": {"C of CN": 3, "H₂O": 2}, "free_energy_kJ_per_mol": 23}, {"form": "[Fe(CN)₃(H₂O)₃]⁻", "spin": "singlet", "shape": "octahedral", "donors": {"C of CN": 3, "H₂O": 3}, "free_energy_kJ_per_mol": 23}]}, "its_clusters_with_outer_waters": [{"hydrogen_bonds_given_to_the_outer_waters": 6, "hydrogen_bonds_taken_from_them": 5, "ωB97M-V_charge_on_them_e": 0.04, "B3LYP-D4_bonds_to_the_centre_Å": {"C of CN": [2.181, 2.184, 2.189], "H₂O": [2.171, 2.204, 2.365]}, "ωB97M-V_chemical_potential_less_that_with_no_outer_waters_kJ_per_mol": -28.4}]}, {"species": "CN⁻", "spin": "singlet", "ωB97M-V_most_negative_donor's_charge_e": -0.61, "ωB97M-V_levels_eV": {"highest filled": -9.935, "lowest empty": 2.224}, "ωB97M-V_dipole_D": 0.54, "ωB97M-V_SMD_solvation_energy_kJ_per_mol": -266.2, "B3LYP-D4_zero_point_energy_kJ_per_mol": 12.9, "symmetry_number": 1, "searched": {"relaxations by the learned potential": 88, "constitutions ranked by DFT": 1, "forms that DFT began to relax": 4}, "its_clusters_with_outer_waters": [{"hydrogen_bonds_given_to_the_outer_waters": 0, "hydrogen_bonds_taken_from_them": 3, "ωB97M-V_charge_on_them_e": -0.23, "ωB97M-V_chemical_potential_less_that_with_no_outer_waters_kJ_per_mol": -8.0}, {"hydrogen_bonds_given_to_the_outer_waters": 0, "hydrogen_bonds_taken_from_them": 3, "ωB97M-V_charge_on_them_e": -0.22, "ωB97M-V_chemical_potential_less_that_with_no_outer_waters_kJ_per_mol": -2.8}, {"hydrogen_bonds_given_to_the_outer_waters": 0, "hydrogen_bonds_taken_from_them": 5, "ωB97M-V_charge_on_them_e": -0.25, "ωB97M-V_chemical_potential_less_that_with_no_outer_waters_kJ_per_mol": -12.7}]}, {"species": "[Fe(CN)₄(H₂O)₂]²⁻", "spin": "singlet", "spins_tried": ["quintet", "singlet"], "coordination_number": 6, "shape": "octahedral", "opposite_each_other": ["C of CN and C of CN", "C of CN and H₂O", "C of CN and H₂O"], "bonds_to_the_centre": [{"donor": "C of CN", "B3LYP-D4_lengths_Å": [1.904, 1.906, 1.958, 1.958], "ωB97M-V_bond_orders": [0.63, 0.63, 0.49, 0.49]}, {"donor": "H₂O", "B3LYP-D4_lengths_Å": [2.127, 2.137], "ωB97M-V_bond_orders": [0.17, 0.16]}], "ωB97M-V_charges_e": {"Fe": 0.75, "CN, on average": -0.75, "H₂O, on average": 0.12}, "most_positive_proton": {"on": "O", "ωB97M-V_charge_e": 0.426, "B3LYP-D4_bond_length_Å": 0.97}, "ωB97M-V_levels_eV": {"highest filled": -8.335, "lowest empty": 0.924}, "ωB97M-V_dipole_D": 16.82, "ωB97M-V_SMD_solvation_energy_kJ_per_mol": -801.1, "B3LYP-D4_zero_point_energy_kJ_per_mol": 217.1, "symmetry_number": 2, "searched": {"relaxations by the learned potential": 3168, "constitutions ranked by DFT": 161, "forms that DFT began to relax": 39}, "other_forms": [{"form": "[Fe(CN)₄]²⁻", "spin": "quintet", "shape": "tetrahedral", "donors": {"C of CN": 4}, "free_energy_above_it_with_no_outer_waters_kJ_per_mol": {"ωB97M-V": -12.5, "PBE0-D3(BJ)": -34.6, "r²SCAN-D4": 49.5, "LC-ωPBE-D3(BJ)": -6.7}}], "B3LYP-D4_harmonic_wavenumbers_cm⁻¹": "83 86 87 93 99 104 129 134 143 166 180 278 305 336 357 367 374 385 391 408 474 477 491 497 531 536 559 600 623 1585 1587 2147 2155 2160 2184 3759 3760 3832 3833", "B3LYP-D4_atoms_Å": "Fe 0.000 0.000 0.000; C -0.691 0.545 -1.749; N -1.096 0.892 -2.796; C 0.738 -0.421 1.763; N 1.190 -0.654 2.824; C 0.677 -1.626 -0.722; N 1.112 -2.623 -1.172; C -1.665 -0.808 0.455; N -2.696 -1.300 0.739; O -0.648 1.880 0.781; O 1.803 1.033 -0.452; H -0.619 2.571 0.101; H -0.051 2.194 1.478; H 2.568 0.620 -0.021; H 2.004 0.995 -1.400", "forms_compared_with_outer_waters": {"about": "Each is from its own search, and as DFT left it. Their free energies are by ωB97M-V and the learned potential's vibrations, and are unsure by about 10 kJ/mol. ", "forms": [{"form": "[Fe(CN)₄(H₂O)₂]²⁻", "spin": "singlet", "shape": "octahedral", "donors": {"C of CN": 4, "H₂O": 2}, "free_energy_kJ_per_mol": 0}, {"form": "[Fe(CN)₄]²⁻", "spin": "quintet", "shape": "tetrahedral", "donors": {"C of CN": 4}, "free_energy_kJ_per_mol": 65}]}, "its_clusters_with_outer_waters": [{"hydrogen_bonds_given_to_the_outer_waters": 4, "hydrogen_bonds_taken_from_them": 10, "ωB97M-V_charge_on_them_e": -0.27, "B3LYP-D4_bonds_to_the_centre_Å": {"C of CN": [1.892, 1.897, 1.94, 1.942], "H₂O": [2.11, 2.124]}, "ωB97M-V_chemical_potential_less_that_with_no_outer_waters_kJ_per_mol": -39.0}], "the_first_cluster's_B3LYP-D4_atoms_Å": "Fe 0.000 0.000 0.000; C -0.745 -0.024 -1.791; N -1.212 -0.026 -2.871; C 0.752 0.039 1.791; N 1.201 0.042 2.877; C 0.604 -1.781 -0.209; N 1.044 -2.863 -0.351; C -1.671 -0.566 0.697; N -2.722 -0.886 1.118; O -0.588 2.020 0.159; O 1.844 0.763 -0.728; H -0.392 2.548 -0.651; H -0.177 2.539 0.900; H 2.529 0.054 -0.775; H 1.806 1.155 -1.643; O 0.520 2.286 4.484; H 0.786 1.445 4.046; H 1.261 2.508 5.069; O -5.017 0.629 0.796; H -5.353 0.889 1.667; H -4.266 0.009 0.986; O -0.287 3.528 -2.139; H -0.301 4.491 -2.033; H -1.171 3.277 -2.516; O 0.638 3.578 2.000; H 0.598 3.196 2.906; H 1.535 3.340 1.662; O 1.801 2.026 -3.110; H 1.084 2.649 -2.849; H 1.409 1.495 -3.840; O -3.320 2.606 -0.251; H -2.419 2.335 0.032; H -3.931 1.930 0.122; O -2.689 2.517 -2.929; H -2.307 1.620 -3.030; H -3.037 2.520 -2.002; O 2.980 2.749 0.800; H 2.590 2.014 0.264; H 3.588 2.312 1.415; O 0.478 0.483 -5.051; H -0.216 0.266 -4.381; H 0.030 1.049 -5.698; O 3.119 -0.498 4.861; H 2.456 -0.305 4.156; H 3.933 -0.072 4.554; O 2.123 -5.408 -0.657; H 3.077 -5.308 -0.525; H 1.755 -4.495 -0.543; O 3.641 -1.334 -0.767; H 4.020 -1.491 -1.646; H 2.935 -2.004 -0.676"}], "run_times": ["a search by a learned potential (OrbMol-v2, with a cheap continuum), with single points by B3LYP-D4 in C-PCM water in PySCF, 4 runs (15 to 16 atoms): 109 to 311 s each on 16 vCPUs (AMD EPYC, Intel Xeon).", "relaxation of the likeliest forms by B3LYP-D4 in C-PCM water, in PySCF, 15 runs (9 to 16 atoms): 126 to 1,458 s each on 8 vCPUs (AMD EPYC, Intel Xeon).", "a search by a learned potential (OrbMol-v2, with a cheap continuum), with single points and forces by B3LYP-D4 in C-PCM water in PySCF, 8 runs (15 to 16 atoms): 232 to 710 s each on 16 vCPUs (AMD EPYC, Intel Xeon).", "a search by a learned potential (OrbMol-v2, with a cheap continuum and a closed-shell stand-in for the centre), with single points by B3LYP-D4 in C-PCM water in PySCF, 4 runs (15 to 16 atoms): 102 to 238 s each on 16 vCPUs (AMD EPYC).", "a search by a learned potential (OrbMol-v2, with a cheap continuum and a closed-shell stand-in for the centre), with single points and forces by B3LYP-D4 in C-PCM water in PySCF, 8 runs (15 to 16 atoms): 214 to 1,219 s each on 16 vCPUs (AMD EPYC).", "a search by a learned potential (OrbMol-v2, with a cheap continuum), with single points by B3LYP-D4 in C-PCM water in PySCF, 2 runs (2 to 3 atoms): 18 to 24 s each on 8 vCPUs (AMD EPYC).", "relaxation of the likeliest forms by B3LYP-D4 in C-PCM water, in PySCF, 2 runs (2 to 3 atoms): 17 to 29 s each on 4 vCPUs (AMD EPYC).", "vibrations by B3LYP-D4 in C-PCM water, in PySCF, 3 runs (2 to 9 atoms): 5 to 246 s each on 4 vCPUs (AMD EPYC).", "def2-TZVPD single points in PySCF, in four functionals in SMD water, and in ωB97M-V also in C-PCM and a vacuum, 19 runs (2 to 16 atoms): 11 to 822 s each on 4 vCPUs (AMD EPYC, Intel Xeon).", "vibrations by B3LYP-D4 in C-PCM water, in PySCF, 4 runs (13 to 16 atoms): 216 to 437 s each on 16 vCPUs (AMD EPYC).", "a search of outer waters by a learned potential (OrbMol-v2, with a cheap continuum), 8 runs (38 to 52 atoms): 283 to 1,125 s each on 32 vCPUs (AMD EPYC, Intel Xeon).", "relaxation with outer waters by B3LYP-D4 in C-PCM water, in PySCF, 12 runs (38 to 52 atoms): 224 to 4,051 s each on 16 vCPUs (AMD EPYC, Intel Xeon).", "a search of outer waters by a learned potential (OrbMol-v2, with a cheap continuum), with a closed-shell stand-in for the centre, 5 runs (45 to 52 atoms): 564 to 1,567 s each on 32 vCPUs (AMD EPYC).", "def2-TZVPD single points in PySCF, in three functionals in SMD water, 3 runs (51 to 52 atoms): 810 to 1,120 s each on 32 vCPUs (AMD EPYC, Intel Xeon).", "def2-TZVPD single points in PySCF, in three functionals in SMD water, 2 runs (45 to 49 atoms): 899 to 1,324 s each on 16 vCPUs (AMD EPYC).", "relaxation with outer waters by B3LYP-D4 in C-PCM water, in PySCF (52 atoms): 1,031 s on 32 vCPUs (Intel Xeon).", "vibrations with outer waters by B3LYP-D4 in C-PCM water, in PySCF, 8 runs (38 to 52 atoms): 590 to 3,602 s each on 32 vCPUs (AMD EPYC).", "def2-TZVPD single points in PySCF, in three functionals in SMD water, 3 runs (38 atoms): 683 to 754 s each on 8 vCPUs (AMD EPYC)."]}